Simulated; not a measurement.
{"formula": "La4ScAg3", "space_group": "Pmmm", "property": "magnetic moments under pressure", "method": {"name": "r²SCAN, from cells of slightly less and more volume with the shape and atoms relaxed, at 0 K", "program": "dft", "known_error": "In our tests of r²SCAN on three strongly magnetic metals, the net moment's fall with pressure was within 12% of the measured one in two of them, but three times too small in YFe₂, and in 29 crystals whose d ln m/d ln V was 1 or more, another meta-GGA found no magnetic order in half, and typically differed by a factor of two in the rest."}, "caution": "The crystal's structure or ground state is in some doubt; see the notes after the results.", "values": {"log_moment_slope_with_log_volume": null, "hydrostatic_bulk_modulus_GPa": 47.8}, "structure": {"cell": {"a": 3.712, "b": 5.507, "c": 11.132}, "sites": [["La", "1a", 0, 0, 0], ["La", "1c", 0, 0, 0.5], ["La", "2r", 0, 0.5, 0.2612], ["Sc", "1f", 0.5, 0.5, 0], ["Ag", "1h", 0.5, 0.5, 0.5], ["Ag", "2s", 0.5, 0, 0.236]], "relaxed_in": "r²SCAN", "starting_structure": "a calculated one from the Alexandria database"}, "ground_state": {"method": "r²SCAN", "program": "dft", "energy_above_hull_meV_per_atom": 56, "magnetic_order": "ferromagnetic"}, "notes_on_the_results": {"notes": ["With 2% less and more volume (steps of 0.02 in ln V), and the shape and atoms relaxed, in the same magnetic order, the pressure changes by +0.99 and −0.92 GPa, which is a bulk modulus of 47.8 GPa. Each 1% of volume changes a by 0.42%, b by 0.29% and c by 0.29%.", "The moments are too weak for a slope, at 0.045 μB per atom. From the squeezed cell to the stretched one, the integral of the spin density's size is 0.047, 0.045 and 0.044 μB per atom.", "The remaining notes are on the crystal's structure and ground state.", "DFT often gives a metal weak moments that the real one lacks, so this one's may not be real."]}, "run_times": {"this_property": ["r²SCAN relaxation in a fixed cell, 8 runs (8 atoms, 420 k-points, spin-polarised): from 29 s (1 step) to 2.7 min (2 steps) on 16 vCPUs, summing to 12 min."]}}